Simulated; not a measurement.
{"formula": "InPS4", "space_group": "I-4", "property": "point defect", "of": {"defect": "S vacancy"}, "method": {"name": "HSE06 supercell at one k-point, with the atoms held where r²SCAN left them after a search in PBEsol, and corrected for its size", "program": "VASP 6.6.1, with our DFT code for the band gap and the permittivities, and pydefect 0.10.1 for the correction", "known_error": "Seven anion vacancies' levels were 0.5 eV from measured ones on average."}, "notes": ["Charges from +2 to −2 were calculated, in a supercell of 48 atoms whose images lie 11.5 Å apart. There, at one mean-value k-point, away from Γ, VASP relaxed nine defect structures with PBEsol, and then, with r²SCAN, the best at each charge that the defect held. A relaxation stops, often at its first step in the second functional, once it is predicted to gain under 4 meV more in the first or 8 meV in the second, and that gain is counted. One that runs out of steps may have up to 50 meV left. The size correction (after Kumagai and Oba) uses a static permittivity of 7.6 to 10.1 by axis.", "Only the nearest neighbours are listed, so longer bonds may be left out.", "The remaining notes are on the crystal's structure and ground state.", "The gap in r²SCAN is typically 20 to 30% too narrow, by our tests."], "caution": "Some of these results are doubtful; see the notes after them.", "values": {"host_band_gap_eV": 3.5, "stable_charges": [2, 0, -1, -2], "further_charges_may_be_stable": true, "transition_levels": [{"charges": "+2/0", "above_valence_band_eV": 0.87, "below_conduction_band_eV": 2.63}, {"charges": "0/-1", "above_valence_band_eV": 2.48, "below_conduction_band_eV": 1.02}, {"charges": "-1/-2", "above_valence_band_eV": 2.56, "below_conduction_band_eV": 0.94}]}, "structure": {"cell": {"a": 5.757, "c": 9.043}, "sites": [["In", "2a", 0, 0, 0], ["P", "2c", 0, 0.5, 0.25], ["S", "8g", 0.1953, 0.2688, 0.3693]], "relaxed_in": "r²SCAN", "starting_structure": "a measured one from the Crystallography Open Database"}, "ground_state": {"method": "r²SCAN", "program": "our DFT code", "energy_above_hull_meV_per_atom": 0, "magnetic_order": "none"}, "notes_on_the_results": {"notes": ["VASP then ran HSE06 on five of the defect's structures and on the perfect cell, with the atoms held. Those are the states that were stable in r²SCAN or might become so, and the hybrid hasn't tested any other charge. The valence-band top is the perfect cell's highest level, moved by r²SCAN's step from its k-point to the true top, and the gap of 3.5 eV is HSE06's by our DFT code.", "As the Fermi level rises through the gap, the defect's charge goes from +2 to 0, then −1, then −2. (+2/0) lies 0.87 eV above the valence-band top and 2.63 eV below the conduction-band bottom. It takes more than one electron at once, but there the charge +1 lies 0.07 eV higher, so near that a negative U isn't shown. (0/−1) lies 2.48 eV above the valence-band top and 1.02 eV below the conduction-band bottom. (−1/−2) lies 2.56 eV above the valence-band top and 0.94 eV below the conduction-band bottom.", "Counting from the valence-band top, the study from r²SCAN's energies, in the same gap, has (+2/0) at 0.87 eV; (0/−1) at 2.38 eV; (−1/−2) at 2.57 eV.", "At a charge of +2, one In atom nearby moves 1.2 Å away from the site, and then has 4 S at 2.43 to 2.73 Å. At a charge of 0, its nearest P (at first 2.05 Å away) moves about 0.2 Å inwards, and its nearest In (at first 2.50 Å away) moves about 0.35 Å inwards. At a charge of −1, with one unpaired electron and 44% of the atoms' spin on one In, its nearest P (at first 2.05 Å away) moves about 0.2 Å inwards, and its nearest In (at first 2.50 Å away) moves about 0.4 Å inwards. At a charge of −2, its nearest P (at first 2.05 Å away) moves about 0.15 Å inwards, and its nearest In (at first 2.50 Å away) moves about 0.6 Å inwards.", "The charge −1 is stable by only 0.04 eV, which is within this method's error, so it may not be stable at all. HSE06 often makes so wide a gap too narrow, by a few tenths of an eV or, in the widest, by over 2 eV, so levels may lie further from one edge or both than is given, and one just inside the true gap may be missed.", "The remaining notes are on the crystal's structure and ground state.", "Learned potentials relaxed some other structures of this formula and put them higher, and DFT didn't calculate them, so one may still be lower."]}, "run_times": {"this_property": ["Our DFT code, r²SCAN single point (6 atoms, 4×4×4 k-mesh): 6 s on 4 vCPUs (AMD EPYC).", "Our DFT code, HSE06 single point with band energies (6 atoms, 4×4×4 k-mesh, bands at 1 k-point): 15 s on 16 vCPUs (AMD EPYC).", "Our DFT code, r²SCAN single point with band energies (6 atoms, 5×5×5 k-mesh, bands at 4 k-points): 7 s on 4 vCPUs (AMD EPYC).", "Our DFT code, r²SCAN DFPT Γ-point phonons, permittivity and Born charges with their ground state (6 atoms, 5×5×5 k-mesh, further k-points of its own for the field's response): 17 s on 16 vCPUs (AMD EPYC).", "pydefect, finite-size charge corrections, 16 runs: 2 to 3 s each on 4 vCPUs (AMD EPYC), summing to 35 s.", "Its runs, timed or not, include those on the perfect crystal, and the semilocal search for the defect's structures."]}}